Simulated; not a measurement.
{"formula": "SrFeF5", "space_group": "Immm", "property": "effective masses", "method": {"name": "r²SCAN+U without spin–orbit coupling or phonons, as the bare bands' conductivity masses, averaged over each edge's carriers at 300 K", "program": "The DFT code and BoltzTraP2 26.3.1"}, "notes": ["A carrier's mass is the harmonic mean over directions.", "The distance to the next band is the least at one k-point, among the states within 0.1 eV of the edge.", "The moments are held in their order, which a real crystal may have lost at 300 K. Another order, even of nearly the same energy, can halve or double a heavy mass.", "Values are capped at 50 mₑ. A heavier mass is only rough, and the interpolation's noise can make it far too light.", "These masses can depend strongly on the U, and with the same U two codes differed by a quarter in one of our tests. Real carriers in such a crystal may hop as small polarons, which are left out.", "The remaining notes are on the crystal's structure and ground state.", "In our tests on five chlorides and bromides, the gap in r²SCAN with a U was up to 1.5 eV too narrow. We have tested no fluoride, whose gap may be several eV too narrow.", "r²SCAN+U can choose the wrong magnetic order, or give one to a crystal that really has none."], "caution": "Some of these results are doubtful; see the notes after them.", "values": {"electron_mass_mₑ": "over 50", "electron_masses_by_direction_mₑ": {"along b": "over 50", "along a": "over 50", "along c": "over 50"}, "electron_density_of_states_mass_mₑ": 38, "effective_density_of_conduction_states_at_300_K_per_cm3": 5.8e+21, "distance_to_the_next_conduction_band_of_its_spin_eV": 0.11, "hole_mass_mₑ": 2.4, "hole_masses_by_direction_mₑ": {"along c": 0.9, "along a": 15, "along b": 21}, "hole_density_of_states_mass_mₑ": 10, "effective_density_of_valence_states_at_300_K_per_cm3": 8.3e+20, "distance_to_the_next_valence_band_of_its_spin_eV": 0.7}, "structure": {"cell": {"a": 3.977, "b": 6.771, "c": 8.512}, "sites": [["Sr", "2a", 0, 0, 0], ["Fe", "2c", 0.5, 0.5, 0], ["F", "2d", 0.5, 0, 0.5], ["F", "4h", 0, 0.2882, 0.5], ["F", "4i", 0, 0, 0.2782]], "relaxed_in": "r²SCAN+U (U = 2.5 eV on Fe)", "starting_structure": "a calculated one from the Open Quantum Materials Database"}, "ground_state": {"method": "r²SCAN+U", "program": "dft", "energy_above_hull_meV_per_atom": 45, "magnetic_order": "antiferromagnetic"}, "notes_on_the_results": {"notes": ["Electrons: 68 mₑ along b, 120 along a and over 14000 along c, with a harmonic mean of 130. Their density-of-states mass, with all bands and valleys, is 37.5 mₑ. At the edge's own wavevector, the next band of its spin lies 0.14 eV higher. Among the states within 0.1 eV of the edge, that vertical distance falls to about 0.11 eV.", "The magnetic cell is twice as large as the crystal's primitive cell. That folds the bands, so the next band can be the same one, brought from another wavevector.", "The remaining notes are on the crystal's structure and ground state.", "The crystal's relaxation began in space group P-1 with 7 atoms in the primitive cell, and ended within 0.03 Å of the higher symmetry of space group Immm.", "The crystal lies 45 meV per atom above another structure of this formula, a measured one (COD 1525539) in space group P2_1/c."], "on_the_method": {"known_error": "We have no test on magnets or on bands as narrow as its electrons', whose masses depend strongly on the functional and the U, and whose real carriers often hop as small polarons."}}, "run_times": {"this_property": ["r²SCAN+U single point with band energies, 6 runs (14 atoms, 225 k-points, spin-polarised): from 24 s (bands at 2 k-points) to 49 s (bands at 320 k-points) on 16 vCPUs, summing to 3.8 min.", "BoltzTraP2, band interpolation and Boltzmann transport (14 atoms, 8 bands, 649 irreducible k-points): 12 s on 4 vCPUs (AMD EPYC).", "Together these used 62 vCPU-minutes."]}}